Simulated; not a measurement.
{"formula": "Hg2Cd3SeS4", "space_group": "I-4m2", "property": "spin–orbit splittings at the band edges", "method": {"name": "r²SCAN with spin–orbit coupling", "program": "dft", "known_error": "In our tests on 11 semiconductors with no atom heavier than tellurium, r²SCAN's split-off energies were typically 5% under the measured ones (in Carrier and Wei, arXiv:cond-mat/0403409), while its gaps are usually too narrow, and its spin splittings have had only one test against measurement (Sakano et al., arXiv:1205.3005)."}, "notes": ["The bands, and so the gap, were made self-consistent with spin–orbit coupling, with no atom moved.", "Coordinates of k are in the reciprocal axes of the conventional cell."], "caution": "Some of these results are doubtful; see the notes after them.", "values": {"r²SCAN_gap_without_the_coupling_eV": 0.53, "r²SCAN_gap_with_the_coupling_eV": 0.5, "valence_top_at": "near k = (0.01, 0, 0)", "conduction_bottom_at": "Γ", "valence_spin_splitting_meV": 7, "valence_spin_splitting_coefficient_α_eV_Å": 0.44, "conduction_spin_splitting_meV": 0, "conduction_spin_splitting_coefficient_α_eV_Å": 0.15}, "structure": {"cell": {"a": 4.187, "c": 29.554}, "sites": [["Hg", "4e", 0, 0, 0.1953], ["Cd", "2a", 0, 0, 0], ["Cd", "4e", 0, 0, 0.4029], ["Se", "2c", 0, 0.5, 0.25], ["S", "4f", 0, 0.5, 0.0485], ["S", "4f", 0, 0.5, 0.6455]], "relaxed_in": "r²SCAN+rVV10", "starting_structure": "a calculated one, made by putting other elements into a structure from the Materials Project or the Crystallography Open Database and relaxing it with the learned potential PET-OMat"}, "ground_state": {"method": "r²SCAN+rVV10", "program": "dft", "energy_above_hull_meV_per_atom": 20, "magnetic_order": "none"}, "notes_on_the_results": {"notes": ["r²SCAN's gap with the coupling, 0.50 eV, is well under HSE06's with spin–orbit coupling, 0.98, which can make the spin splittings many times too large.", "Without the coupling, the valence edge at Γ has three levels within 181 meV. With it, the second pair of levels there lies 42 meV lower than the first, and the third 215 meV lower. The closest fit to one threefold level has a split-off energy of 76 meV. That doesn't count as a value, since unrelated levels can fit an energy so far under their spread by chance.", "Without the coupling, the conduction edge isn't a threefold level that lies clear of the other bands, so it gets no split-off energy.", "Spins at the valence edge: the band's two branches lie 6.6 meV apart. The edge lies 0.008 Å⁻¹ from Γ, where time reversal makes them meet, and 1.8 meV higher than the band there. Near Γ they part by 2αk, with a linear coefficient α of 0.44 eV Å across [0 0 1] and next to nothing along it. The two branches carry next to no spin.", "Spins at the conduction edge: the band's two branches lie within 1 meV of each other. Near Γ they part by 2αk, with a linear coefficient α of 0.15 eV Å across [0 0 1] and next to nothing along it. The spins turn the opposite way to k as k goes round the point, in Dresselhaus's pattern. Their component along any one axis makes up at most 50% of their squared length, with each direction of k weighted by its splitting squared.", "The remaining notes are on the crystal's structure and ground state.", "In r²SCAN+rVV10, a gap as narrow as this crystal's is often half the real one, or less."]}, "run_times": {"this_property": ["r²SCAN single point, 2 runs (10 atoms): 5 s (49 k-points) and 13 s (243 k-points) on 4 vCPUs (AMD EPYC).", "r²SCAN single point with band energies, 2 runs (10 atoms, 128 k-points): 15 s (bands at 7 k-points) and 36 s (bands at 74 k-points) on 4 vCPUs (AMD EPYC).", "r²SCAN+SOC single point with band energies (10 atoms, 81 k-points, with a search for the band edges): 1.9 min on 16 vCPUs (AMD EPYC).", "Together these used 36 vCPU-minutes."]}}